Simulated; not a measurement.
{"property": "core-level binding energies and their shifts (XPS)", "surface": "α-cristobalite SiO₂(101) with 4.9 single silanols per nm²", "species": "What this step leaves on the surface.", "step": "Oxidant's insertion, on α-cristobalite SiO₂(101) with 4.9 single silanols per nm²: first GaEt₃ binds at O–H and loses Et as C₂H₆; and in this step O₃ enters the grafted atom's bond to Et", "equation": "O–GaEt₂* + O₃ → O–GaEt(OOOEt)*", "notation": "A star marks what is bound to the surface. The atoms before a grafted atom count the surface's hydrogens that its ligands have taken, and it may be bonded to more. Et is ethyl.", "molecules": ["GaEt₃, triethylgallium (TEGa)", "O₃, ozone"], "structure_from": "r²SCAN+rVV10 in our DFT code relaxed it, after a search with a learned potential. In that functional the step's energy is -3.45 eV, where a negative one is downhill. That doesn't show that the step occurs, and the product may have lower forms.", "series": ["Core levels after a step on several surfaces: first GaEt₃ binds at X–H and loses Et as C₂H₆; and in this step O₃ enters the grafted atom's bond to Et, changing the surface", "Core levels after a step on α-cristobalite SiO₂(101) with 4.9 single silanols per nm²: first MEt₃ binds at O–H and loses Et as C₂H₆; and in this step O₃ enters the grafted atom's bond to Et, changing the central atom M", "Core levels after a step on α-cristobalite SiO₂(101) with 4.9 single silanols per nm²: first GaL₃ binds at O–H and loses L as HL; and in this step O₃ enters the grafted atom's bond to L, changing the ligand L"], "slab": "The slab was cut from the bulk crystal, with two sheets of tetrahedra. Its lowest layers are held at the bulk's places, and their cut bonds are capped with H. Its top was annealed with the learned potential PET-MAD-S 1.6, and r²SCAN+rVV10 then chose among several forms. Here its cell has 67 O, 32 Si, 25 H, Ga and 4 C in all, on 1.63 nm², which makes 0.61 of the added species per nm².", "definition": "A binding energy is the energy that takes one electron out of that atom's core shell, with the other electrons relaxed and the nuclei held, as in the main line of an X-ray photoelectron spectrum (XPS). It counts from the clean face's vacuum level, with the substrate's own lines held where they are on the clean face, as spectra are aligned in practice. A measured spectrum counts from the sample's Fermi level, and so lies several eV lower, so it's the distances between the lines here, the substrate's included, that compare with one. A shift is this line less the other, so that a positive one is a higher binding energy. Its initial-state part is the change in the depth of the shell's Kohn–Sham level without a hole, and its final-state part is the rest, which is negative where the hole is better screened. Satellites, multiplets and vibrations are left out.", "method": "Plane-wave PAW DFT in VASP 6.6.1, in r²SCAN, HSE06 and PBEsol, all on that one structure, with a cutoff of 450 eV, real-space projectors, Gaussian smearing of 0.05 eV, the Γ point, and the Coulomb kernel cut off across the vacuum. The PAW files are O, Si_GW, H, Ga_d and C. Each energy is the difference of two self-consistent total energies, with and without the hole (ΔSCF). The hole is spherical and has no spin, and the rest of the core is frozen. The runs have no spin. The electron leaves the slab. Our own classical correction turns the thin slab, with a hole in every cell, into a thick solid with one hole. It treats the hole as a charge in a layered dielectric (after Komsa and Pasquarello, Phys. Rev. Lett. 110, 095505, 2013), whose permittivity is the slab's own answer to a field in r²SCAN. With a hole the bands' fillings are held, with few or no empty bands, so VASP's warnings of too few bands and of their order are expected. The energy is minimised until a step gains under 3 meV, or for at most 16 steps (twice, if those still gain over 30), in PBEsol from the ground state's orbitals, and then in each other functional from the last one's. That aims at the state which grows out of the ground state, though where the hole pulls an empty level down, electrons can drift into it. Charges are Bader's, from critic2, and count the hole's own. They're only a rough guide to a shift, since a hole makes its atom's basin swell, and the border between two atoms of one element moves easily. So a species' gain of Bader electrons overstates what the hole draws from the slab, most of all where its atom is bonded to the surface. A bond here is a distance within about 0.4 Å of the sum of two covalent radii.", "scale": "The calculation gives only differences, so each functional is made to match one measured line of each element, which no shift depends on: Ga 2p3/2 at 1116.4 eV from the Fermi level in gallium (as given by the X-Ray Data Booklet), with HSE06 made to match r²SCAN on GaMe3 gas instead; O 1s at 539.9 eV in H2O gas (as given by Ozaki et al., 2016); C 1s at 290.84 eV in CH4 gas (as given by Wang and Chong, 2025); Si 2p3/2 at 107.1 eV in SiH4 gas (our estimate from the 107.3 eV that Ozaki et al., 2016 give for Si 2p, which we take for the doublet's centre). ", "known_errors": "Our lab check was on OH, water and small molecules on oxides, half of them on TiO₂. r²SCAN missed 14 measured shifts between two lines of one element in one sample by 0.30 eV on average, or 11% of their mean size (HSE06 by 0.31 eV and PBEsol by 0.29 eV), and by 1.1 at most, and had the right sign in 14 of the 14 of 0.2 eV or more. It missed 4 distances between lines of unlike elements by 0.34 eV on average, or 0.16% (HSE06 by 0.26 eV and PBEsol by 0.53 eV), and by 0.5 at most. That met our own marks. It had no case like this one, with such a species on this sort of substrate, so these values' errors may be larger. The scale of Ga is set in a metallic crystal, and carries over to other materials less well. On such scales r²SCAN's binding energies of gases were off from measurements by -0.1 to +0.1 eV for Sn, -1.2 to -0.3 eV for Ti, -1.1 to -0.3 eV for Cr, +0.3 to +0.4 eV for Fe and +0.2 to +0.9 eV for Co (at most 0.3%), and no other element was tested. A distance between such a line and another element's has that error too, and shifts between like compounds should be surer. On the molecules by which we chose the PAW files, r²SCAN's shifts differed on average from those of all-electron PySCF, whose whole core relaxes, by 0.04 eV for Ga (2%; 4 molecules; 0.29 eV in the final-state part alone), 0.03 eV for O (2%; 8 molecules; 0.05 eV in the final-state part alone), 0.05 eV for C (1%; 10 molecules; 0.03 eV in the final-state part alone) and 0.18 eV for Si (7%; 6 molecules; 0.11 eV in the final-state part alone). In tests on a few insulators and semiconductors, a line moved by 0.03 eV on average and 0.16 at most with the holes twice as far apart, at the same coverage (21 holes, in PBEsol); by 0.03 eV on average and 0.10 at most with a thicker slab (9 holes, in PBEsol); by 0.01 eV on average and 0.08 at most with a finer k-mesh (15 holes, in PBEsol); by 0.03 eV on average and 0.13 at most with a cutoff of 600 eV and exact projectors (9 holes, in r²SCAN). Between our thin slabs of one compound, the distance of the substrate's own lines from each other varies by up to about 0.4 eV (0.7 in SrTiO₃). No shift of a surface species from a free molecule was checked against measurements, and such a one also has the error of the face's vacuum level. The lines are for this coverage, and include the field of the species in the other cells. In three PBEsol tests outside metals, a quarter of the coverage moved a line by 0.14 to 0.37 eV, or 14 to 27% of the species' change to the vacuum level. A line also depends on its structure: bonds 0.02 Å shorter moved one molecule's Hf 4f by 0.22 eV.", "substrate": {"about": "Its own lines are of a hole on one atom near the clean slab's middle, which is only 4 Å under its outermost atoms, moved by their initial-state shifts to the mean of that element's atoms there.", "binding_energy_eV": {"Si 2p3/2": {"r²SCAN": 108.64, "HSE06": 108.69, "PBEsol": 108.4}, "O 1s": {"r²SCAN": 537.97, "HSE06": 537.95, "PBEsol": 537.94}}, "electronic_permittivity_in_the_slab's_middle_in_r²SCAN": 2.2, "change_of_the_vacuum_level_from_the_clean_face's_in_r²SCAN_eV": 0.0}, "lines": [{"line": "Ga 2p3/2", "atom": "Ga1", "which_is": "Ga in C4H10GaO3, bonded to O and C, and to 2 O of the surface", "atoms_like_it_with_itself": 1, "bond_lengths_ang": {"O": [1.85], "C": [1.94], "surface O": [1.82, 2.14]}, "height_over_the_clean_face's_outermost_heavy_atom_ang": 1.0, "binding_energy_eV": {"r²SCAN": 1123.35, "HSE06": 1123.47, "PBEsol": 1123.16}, "shifts": [{"from": "free GaEt3's Ga bonded to 3 C", "eV": {"r²SCAN": 0.59, "HSE06": 0.7, "PBEsol": 0.5}, "initial-state_part_in_r²SCAN_eV": 0.8, "final-state_part_in_r²SCAN_eV": -0.21}], "in_r²SCAN": {"bader_charge_without_and_with_the_hole_e": [1.66, 2.0], "species'_gain_of_bader_electrons_with_the_hole": 0.23, "correction_for_the_hole's_images_already_included_eV": 2.16}}, {"line": "O 1s", "atom": "O2", "which_is": "O in C4H10GaO3, bonded to O and Ga", "atoms_like_it_with_itself": 1, "bond_lengths_ang": {"O": [1.44], "Ga": [1.85]}, "hydrogen_bonds": ["accepted from O, 1.63 Å from the H"], "height_over_the_clean_face's_outermost_heavy_atom_ang": 1.2, "binding_energy_eV": {"r²SCAN": 537.66, "HSE06": 537.77, "PBEsol": 537.71}, "shifts": [{"from": "the substrate's own line", "eV": {"r²SCAN": -0.31, "HSE06": -0.19, "PBEsol": -0.23}, "initial-state_part_in_r²SCAN_eV": 0.58, "final-state_part_in_r²SCAN_eV": -0.89}, {"from": "free O3's O bonded to O", "eV": {"r²SCAN": -4.09, "HSE06": -3.99, "PBEsol": -4.06}, "initial-state_part_in_r²SCAN_eV": -2.0, "final-state_part_in_r²SCAN_eV": -2.09}], "in_r²SCAN": {"bader_charge_without_and_with_the_hole_e": [-0.66, -0.38], "species'_gain_of_bader_electrons_with_the_hole": 0.14, "correction_for_the_hole's_images_already_included_eV": 2.19}}, {"line": "C 1s", "atom": "C3", "which_is": "C in C4H10GaO3, bonded to 2 H, O and C", "atoms_like_it_with_itself": 1, "bond_lengths_ang": {"H": [1.09, 1.09], "O": [1.43], "C": [1.51]}, "height_over_the_clean_face's_outermost_heavy_atom_ang": 1.1, "binding_energy_eV": {"r²SCAN": 291.38, "HSE06": 291.44, "PBEsol": 291.32}, "shifts": [{"from": "free GaEt3's C bonded to 2 H, C and Ga", "eV": {"r²SCAN": 1.9, "HSE06": 1.93, "PBEsol": 1.72}, "initial-state_part_in_r²SCAN_eV": 2.02, "final-state_part_in_r²SCAN_eV": -0.12}], "in_r²SCAN": {"bader_charge_without_and_with_the_hole_e": [0.47, -0.64], "species'_gain_of_bader_electrons_with_the_hole": 0.07, "correction_for_the_hole's_images_already_included_eV": 2.18}}, {"line": "O 1s", "atom": "O4", "which_is": "O in C4H10GaO3, bonded to O and C", "atoms_like_it_with_itself": 1, "bond_lengths_ang": {"O": [1.43], "C": [1.43]}, "height_over_the_clean_face's_outermost_heavy_atom_ang": 1.9, "binding_energy_eV": {"r²SCAN": 538.69, "HSE06": 538.79, "PBEsol": 538.73}, "shifts": [{"from": "the substrate's own line", "eV": {"r²SCAN": 0.72, "HSE06": 0.84, "PBEsol": 0.79}, "initial-state_part_in_r²SCAN_eV": 1.15, "final-state_part_in_r²SCAN_eV": -0.43}, {"from": "free O3's O bonded to O", "eV": {"r²SCAN": -3.06, "HSE06": -2.96, "PBEsol": -3.04}, "initial-state_part_in_r²SCAN_eV": -1.43, "final-state_part_in_r²SCAN_eV": -1.63}], "in_r²SCAN": {"bader_charge_without_and_with_the_hole_e": [-0.56, -0.31], "species'_gain_of_bader_electrons_with_the_hole": 0.1, "correction_for_the_hole's_images_already_included_eV": 2.21}}, {"line": "O 1s", "atom": "O5", "which_is": "O in C4H10GaO3, bonded to 2 O", "atoms_like_it_with_itself": 1, "bond_lengths_ang": {"O": [1.43, 1.44]}, "height_over_the_clean_face's_outermost_heavy_atom_ang": 2.3, "doubt": "Its energy was slow to settle, probably as electrons drifted into a level that the hole pulls down. So every functional's value may include some or all of that transfer, and a measured line may be split, or lie higher. ", "binding_energy_eV": {"r²SCAN": 539.9, "HSE06": 540.02, "PBEsol": 539.94}, "shifts": [{"from": "the substrate's own line", "eV": {"r²SCAN": 1.93, "HSE06": 2.07, "PBEsol": 2.0}, "initial-state_part_in_r²SCAN_eV": 2.41, "final-state_part_in_r²SCAN_eV": -0.48}, {"from": "free O3's O bonded to 2 O", "eV": {"r²SCAN": -7.39, "HSE06": -7.5, "PBEsol": -7.31}, "initial-state_part_in_r²SCAN_eV": -5.18, "final-state_part_in_r²SCAN_eV": -2.21}], "in_r²SCAN": {"bader_charge_without_and_with_the_hole_e": [-0.07, 0.02], "species'_gain_of_bader_electrons_with_the_hole": 0.15, "correction_for_the_hole's_images_already_included_eV": 2.2}}, {"line": "C 1s", "atom": "C6", "which_is": "C in C4H10GaO3, bonded to 2 H, C and Ga", "atoms_like_it_with_itself": 1, "bond_lengths_ang": {"H": [1.09, 1.09], "C": [1.53], "Ga": [1.94]}, "height_over_the_clean_face's_outermost_heavy_atom_ang": 2.3, "binding_energy_eV": {"r²SCAN": 289.83, "HSE06": 289.87, "PBEsol": 289.92}, "shifts": [{"from": "free GaEt3's C bonded to 2 H, C and Ga", "eV": {"r²SCAN": 0.34, "HSE06": 0.35, "PBEsol": 0.31}, "initial-state_part_in_r²SCAN_eV": 0.86, "final-state_part_in_r²SCAN_eV": -0.52}], "in_r²SCAN": {"bader_charge_without_and_with_the_hole_e": [-0.34, -1.17], "species'_gain_of_bader_electrons_with_the_hole": 0.14, "correction_for_the_hole's_images_already_included_eV": 2.26}}, {"line": "C 1s", "atom": "C7", "which_is": "C in C4H10GaO3, bonded to 3 H and C", "atoms_like_it_with_itself": 2, "bond_lengths_ang": {"H": [1.09, 1.09, 1.09], "C": [1.51]}, "height_over_the_clean_face's_outermost_heavy_atom_ang": 1.8, "binding_energy_eV": {"r²SCAN": 290.05, "HSE06": 290.06, "PBEsol": 290.02}, "shifts": [{"from": "free GaEt3's C bonded to 3 H and C", "eV": {"r²SCAN": -0.27, "HSE06": -0.28, "PBEsol": -0.32}, "initial-state_part_in_r²SCAN_eV": 0.22, "final-state_part_in_r²SCAN_eV": -0.49}], "in_r²SCAN": {"bader_charge_without_and_with_the_hole_e": [0.04, -1.11], "species'_gain_of_bader_electrons_with_the_hole": 0.05, "range_of_the_like_atoms'_initial-state_shifts_from_this_one_eV": [0.0, 0.18], "correction_for_the_hole's_images_already_included_eV": 2.24}}, {"line": "O 1s", "atom": "O8", "which_is": "surface O bonded to H and Si, and to Ga of the species", "atoms_like_it_with_itself": 1, "bond_lengths_ang": {"H": [0.97], "Si": [1.67], "species Ga": [2.14]}, "hydrogen_bonds": ["donated to O, 2.27 Å from the H"], "height_over_the_clean_face's_outermost_heavy_atom_ang": -0.1, "binding_energy_eV": {"r²SCAN": 539.39, "HSE06": 539.41, "PBEsol": 539.28}, "shifts": [{"from": "the substrate's own line", "eV": {"r²SCAN": 1.42, "HSE06": 1.46, "PBEsol": 1.33}, "initial-state_part_in_r²SCAN_eV": 1.32, "final-state_part_in_r²SCAN_eV": 0.1}], "in_r²SCAN": {"bader_charge_without_and_with_the_hole_e": [-1.46, null], "correction_for_the_hole's_images_already_included_eV": 2.05}}, {"line": "O 1s", "atom": "O9", "which_is": "surface O bonded to Si, and to Ga of the species", "atoms_like_it_with_itself": 1, "bond_lengths_ang": {"Si": [1.59], "species Ga": [1.82]}, "height_over_the_clean_face's_outermost_heavy_atom_ang": -0.3, "binding_energy_eV": {"r²SCAN": 536.53, "HSE06": 536.52, "PBEsol": 536.57}, "shifts": [{"from": "the substrate's own line", "eV": {"r²SCAN": -1.44, "HSE06": -1.44, "PBEsol": -1.37}, "initial-state_part_in_r²SCAN_eV": -1.0, "final-state_part_in_r²SCAN_eV": -0.44}], "in_r²SCAN": {"bader_charge_without_and_with_the_hole_e": [-1.49, -0.83], "correction_for_the_hole's_images_already_included_eV": 2.05}}], "agreement_of_the_functionals": {"shifts_whose_sign_they_agree_on": 12, "shifts_whose_sign_they_disagree_on": 0, "their_mean_span": "0.12 eV, or 6% of the shifts' mean size"}, "clean_face's_top_atoms'_binding_energies_in_r²SCAN_eV": ["O bonded to H and Si, 0.3 Å deep: 538.52", "O bonded to 2 Si, 1.3 Å deep: 538.13", "O bonded to 2 Si, 1.9 Å deep: 538.04", "O bonded to 2 Si, 2.9 Å deep: 537.98"], "structure": {"about": "In Å, with z along the outward normal. The atoms with lines are numbered, and the rest of the species and the slab's nearest atoms follow.", "cell_ang": [[12.857, 0.0, 0.0], [-2.052, 12.692, 0.0], [0.0, 0.0, 22.0]], "atoms": ["Ga1 0.00 0.00 0.00", "O2 -0.14 1.83 0.21", "C3 2.01 3.73 0.13", "O4 1.96 2.53 0.91", "O5 0.62 2.30 1.34", "C6 0.29 -1.39 1.32", "C7 1.54 4.96 0.86", "O8 1.85 -0.02 -1.06", "O9 -1.29 -0.18 -1.27", "C -0.33 -2.72 0.89", "H 0.12 -3.10 -0.03", "H -0.18 -3.49 1.66", "H -1.40 -2.63 0.72", "H -0.13 -1.04 2.26", "H 1.37 -1.49 1.48", "H 1.71 5.84 0.23", "H 0.48 4.90 1.09", "H 2.09 5.09 1.79", "H 3.07 3.78 -0.13", "H 1.44 3.57 -0.80", "H 2.21 -0.93 -1.02", "Si -1.56 -0.78 -2.71", "H -1.23 2.85 -0.43", "Si 2.23 0.83 -2.45", "O 0.92 1.70 -2.76", "O 2.46 -0.29 -3.59", "O -1.88 3.44 -0.90", "O -1.08 0.29 -3.85", "O -0.72 -2.15 -2.92", "O 2.43 -3.17 -1.33", "O -0.23 5.07 -2.27", "O -3.10 -1.20 -2.99", "O 3.52 1.78 -2.29", "O 2.30 5.21 -2.94", "O 4.11 6.23 -1.26", "O 4.65 4.16 -2.84", "O 0.63 -4.32 -2.97", "H 5.03 6.22 -0.95", "Si 3.86 5.56 -2.73", "Si -0.29 1.70 -3.85", "O -1.90 -4.50 -2.30", "H 3.33 -3.24 -0.99", "Si -1.51 4.07 -2.33", "Si 0.83 5.82 -3.22"]}, "run_times": ["the ground state of a slab in VASP, in PBEsol and then r²SCAN and then HSE06, with its answer to a field (129 atoms): 1,092 s on 16 vCPUs (AMD EPYC).", "a core hole of a slab in VASP, in PBEsol and then r²SCAN and then HSE06, 9 runs (129 atoms): 660 to 1,778 s each on 16 vCPUs (AMD EPYC, Intel Xeon)."]}